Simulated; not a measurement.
{"material": "amorphous Ta₅₉Al₂₅Ba₁₆ oxide", "family": "optical oxide films and glasses", "design": {"base": "Ta", "second": "Al", "second_percent": 25, "third": "Ba", "third_percent": 16, "fourth": null, "fourth_percent": 0}, "nominal_atomic_percent": {"Al": 8.31, "Ba": 5.32, "O": 66.78, "Ta": 19.6}, "method": "One cell of this glass, which learned potentials quenched from the melt and DFT then relaxed. One cell's values scatter about the glass's. Springs kept the hot anions from pairing. So fast a quench leaves more disorder than a real glass has, and the composition may really crystallise or unmix. VASP then calculated the cells in r²SCAN+rVV10 at one k-point, without spin. A cell counts as relaxed if no force is over 0.15 eV/Å. A learned potential proposes how the ions follow a strain or a field, and directions in which it slides are pinned. That can leave one cell's modulus a fifth too high. The moduli are Voigt's averages, an upper bound. Neighbours are counted within 1.32 times the cation's usual distance to its three nearest anions, and their means are over the cations. The mean bond length averages each kind of bond's median. The formation energy is from the elements' crystals and molecules, whose runs had their own cutoff and k-meshes, with no correction. The electrons' responses are plain r²SCAN's. The spectrum is of independent electrons on a finer mesh, with the empty bands raised by HSE06's shift. Tauc's line is fitted where α is 30,000 to 200,000 per cm, and no gap is given where it ends well below the cells' lowest transitions. The index is at 633 nm, from ε∞ in a finite field, with that spectrum's dispersion.", "check_against_measurements": {"summary": "Against measurements on dense films and bulk glasses of oxides and oxynitrides, this method's mean error, and its root-mean-square error in a change, were: density 1% low and 5% (45 cases); Young's modulus 18% low and 21% (29 cases); index 1% high and 3% (34 cases); dielectric constant κ 3% low and 37% (76 cases); Tauc gap 13% low and 23% (31 cases, and 1 with no value). Over amorphous materials of all sorts, they were 1% high and 2% for 50 bond lengths, and 1% high and 13% for 53 coordination numbers. No formation energy or thermal conductivity was compared.", "properties": {"density": {"bar": "met", "least_change_taken_as_resolved": "12%"}, "Young's modulus": {"bar": "missed, with an error in a change of 21% (23% among films), against a bar of 11% and 64% for predicting no change", "least_change_taken_as_resolved": "26%"}, "refractive index": {"bar": "missed, with an error in a change of 4.1% among films, against a bar of 3.5% and 19% for predicting no change", "least_change_taken_as_resolved": "7%"}, "dielectric constant κ": {"bar": "missed, with an error in a change of 37% (45% among films), against a bar of 15% and 90% for predicting no change", "least_change_taken_as_resolved": "57%"}, "Tauc gap": {"bar": "missed, with an error in a change of 23%, against a bar of 9% and 39% for predicting no change", "least_change_taken_as_resolved": "26%"}, "mean bond length": {"bar": "missed, with an error in a change of 2.7% among films, against a bar of 2% and 22% for predicting no change", "least_change_taken_as_resolved": "4%"}, "mean coordination number": {"bar": "missed, with an error in a change of 13% (15% among films), against a bar of 10% and 69% for predicting no change", "least_change_taken_as_resolved": "17%"}}}, "atoms_in_the_cell": {"Al": 9, "Ba": 5, "O": 66, "Ta": 19}, "density_g_per_cm3": 6.335, "youngs_modulus_gpa": 81.933, "mean_coordination": 5.576, "mean_bond_length_angstrom": 2.098, "formation_energy_ev_per_atom": -3.144, "static_dielectric_constant": 12.743, "refractive_index": 1.917, "tauc_gap_ev": 5.004, "bulk_modulus_gpa": 69.424, "shear_modulus_gpa": 31.433, "electronic_dielectric_constant": 3.555, "hse06_gap_between_levels_at_gamma_ev": 4.723, "failures": [], "structure_from_the_learned_potential": {"cubic_cell_side_angstrom": 11.307, "positions_angstrom": {"Al": [[7.343, 2.773, 2.813], [0.777, 0.316, 2.515], [6.408, 0.836, 0.998], [3.21, 6.885, 7.117], [7.815, 3.178, 11.107], [7.123, 6.295, 10.656], [3.621, 3.846, 7.863], [2.293, 9.214, 1.71], [0.945, 6.867, 5.061]], "Ba": [[10.876, 5.782, 9.456], [2.795, 2.471, 0.145], [2.477, 3.686, 4.611], [0.46, 9.388, 7.539], [5.346, 7.807, 1.821]], "O": [[1.21, 0.576, 7.914], [3.639, 4.385, 9.589], [6.517, 1.151, 2.807], [9.419, 2.676, 0.414], [2.101, 2.758, 7.498], [8.575, 9.771, 8.524], [10.264, 1.026, 9.216], [0.247, 5.37, 5.733], [7.61, 3.019, 6.823], [1.638, 5.601, 10.961], [10.631, 3.704, 7.615], [7.954, 7.12, 9.384], [8.703, 4.84, 5.393], [8.316, 8.009, 5.456], [3.444, 6.324, 1.102], [3.503, 10.927, 8.923], [5.978, 5.968, 4.638], [0.396, 8.435, 10.049], [6.56, 3.459, 4.262], [6.851, 2.964, 9.629], [4.574, 7.694, 6.338], [7.505, 6.902, 0.998], [5.391, 6.307, 10.62], [9.13, 6.681, 3.199], [0.788, 2.965, 9.941], [7.824, 0.88, 8.372], [7.701, 0.622, 11.073], [5.039, 10.932, 4.477], [3.14, 5.172, 6.84], [1.264, 7.82, 1.405], [10.088, 8.899, 2.196], [1.005, 10.353, 1.309], [8.491, 4.209, 2.361], [2.305, 0.763, 3.291], [3.158, 7.147, 8.915], [10.998, 3.565, 3.906], [9.994, 7.407, 7.58], [6.231, 8.769, 4.003], [2.952, 9.45, 3.315], [2.676, 10.476, 6.276], [10.122, 7.025, 0.372], [5.92, 9.556, 10.051], [7.072, 6.399, 6.942], [8.213, 4.918, 11.008], [5.374, 3.891, 7.055], [9.41, 10.768, 6.307], [2.331, 4.06, 2.041], [1.624, 6.212, 3.549], [0.349, 1.81, 1.713], [7.481, 0.486, 5.195], [11.037, 11.275, 3.884], [4.855, 0.679, 0.105], [1.823, 7.565, 6.361], [10.293, 1.982, 5.807], [9.0, 1.904, 3.227], [10.913, 4.864, 1.518], [3.527, 9.299, 0.446], [6.363, 10.328, 1.718], [6.738, 9.165, 6.936], [6.708, 2.709, 1.084], [3.419, 1.427, 5.628], [8.572, 10.189, 3.743], [5.776, 0.543, 7.165], [11.109, 8.198, 4.773], [9.871, 10.146, 11.04], [4.292, 2.149, 8.39]], "Ta": [[9.538, 0.614, 4.769], [6.806, 4.492, 5.762], [1.665, 5.733, 1.671], [6.306, 2.291, 7.999], [10.287, 3.034, 2.041], [11.045, 8.728, 0.432], [3.494, 6.061, 10.377], [7.473, 10.919, 6.963], [6.697, 10.667, 3.53], [3.052, 0.878, 7.406], [9.51, 8.417, 3.906], [8.266, 7.851, 7.719], [10.322, 3.998, 5.632], [3.216, 10.936, 4.527], [0.272, 2.244, 8.406], [9.017, 5.875, 1.515], [6.22, 7.608, 5.534], [8.905, 11.204, 9.864], [4.434, 10.387, 10.471]]}}, "structure_relaxed_by_dft": {"cubic_cell_side_angstrom": 11.244, "positions_angstrom": {"Al": [[7.285, 2.764, 2.818], [0.815, 0.302, 2.484], [6.336, 0.829, 1.013], [3.192, 6.904, 7.072], [7.756, 3.115, 11.056], [7.066, 6.246, 10.579], [3.569, 3.848, 7.798], [2.324, 9.131, 1.678], [0.948, 6.839, 5.031]], "Ba": [[10.739, 5.706, 9.438], [2.788, 2.454, 0.086], [2.511, 3.656, 4.562], [0.461, 9.346, 7.528], [5.309, 7.668, 1.901]], "O": [[1.2, 0.577, 7.848], [3.576, 4.404, 9.506], [6.426, 1.157, 2.819], [9.372, 2.664, 0.41], [2.074, 2.766, 7.39], [8.553, 9.7, 8.481], [10.186, 1.022, 9.154], [0.251, 5.353, 5.702], [7.565, 3.023, 6.798], [1.598, 5.599, 10.89], [10.515, 3.738, 7.596], [7.933, 7.006, 9.299], [8.641, 4.82, 5.315], [8.307, 7.972, 5.525], [3.432, 6.219, 1.109], [3.49, 10.855, 8.874], [5.892, 5.949, 4.604], [0.404, 8.367, 9.978], [6.474, 3.454, 4.229], [6.78, 2.969, 9.585], [4.523, 7.735, 6.268], [7.443, 6.894, 0.955], [5.344, 6.283, 10.54], [8.967, 6.683, 3.183], [0.77, 2.964, 9.84], [7.73, 0.854, 8.356], [7.658, 0.697, 11.048], [5.049, 10.757, 4.515], [3.127, 5.196, 6.783], [1.271, 7.758, 1.393], [10.077, 8.858, 2.209], [1.048, 10.284, 1.27], [8.45, 4.17, 2.382], [2.362, 0.736, 3.214], [3.154, 7.201, 8.852], [10.948, 3.515, 3.89], [9.994, 7.342, 7.546], [6.362, 8.681, 3.956], [2.967, 9.344, 3.292], [2.662, 10.391, 6.243], [10.041, 7.007, 0.386], [6.022, 9.616, 9.959], [7.011, 6.329, 6.891], [8.148, 4.873, 10.976], [5.301, 3.85, 6.98], [9.357, 10.714, 6.293], [2.267, 3.981, 2.015], [1.636, 6.168, 3.541], [0.344, 1.772, 1.685], [7.454, 0.513, 5.173], [11.041, 11.218, 3.881], [4.791, 0.644, 0.109], [1.805, 7.569, 6.319], [10.319, 1.963, 5.851], [8.938, 1.874, 3.238], [10.833, 4.856, 1.521], [3.573, 9.146, 0.421], [6.331, 10.271, 1.704], [6.673, 9.11, 6.935], [6.634, 2.712, 1.1], [3.423, 1.393, 5.566], [8.577, 10.184, 3.734], [5.7, 0.553, 7.115], [11.042, 8.15, 4.742], [9.817, 10.11, 11.005], [4.226, 2.16, 8.367]], "Ta": [[9.529, 0.623, 4.758], [6.751, 4.49, 5.729], [1.639, 5.681, 1.664], [6.237, 2.285, 7.954], [10.239, 3.014, 2.044], [11.0, 8.684, 0.422], [3.444, 6.074, 10.306], [7.416, 10.852, 6.927], [6.683, 10.616, 3.52], [3.039, 0.86, 7.359], [9.439, 8.384, 3.892], [8.27, 7.819, 7.667], [10.262, 3.99, 5.617], [3.218, 10.845, 4.5], [0.24, 2.24, 8.304], [8.932, 5.842, 1.499], [6.189, 7.575, 5.521], [8.831, 11.151, 9.832], [4.452, 10.287, 10.395]]}}, "run_times": ["melt and quench on the learned potential PET-MAD-S 1.6 (with VASP's single points, to correct its pressure), 6 runs (99 to 102 atoms): 6,696 to 7,727 s each on 4 vCPUs (AMD EPYC).", "r²SCAN+rVV10 relaxation in VASP, 6 runs (99 to 102 atoms): 530 to 1,729 s each on 16 vCPUs (AMD EPYC, Intel Xeon).", "r²SCAN response to a field in VASP, 4 runs (99 to 102 atoms): 1,496 to 3,084 s each on 16 vCPUs (AMD EPYC, Intel Xeon).", "r²SCAN+rVV10 force constants in VASP, 4 runs (99 to 102 atoms): 466 to 934 s each on 16 vCPUs (AMD EPYC, Intel Xeon).", "r²SCAN+rVV10 elastic constants in VASP, 6 runs (99 to 102 atoms): 766 to 1,276 s each on 16 vCPUs (AMD EPYC, Intel Xeon).", "HSE06 levels in VASP, 4 runs (99 to 102 atoms): 143 to 382 s each on 16 vCPUs (AMD EPYC).", "r²SCAN optical spectrum in VASP, 4 runs (99 to 102 atoms): 580 to 981 s each on 16 vCPUs (AMD EPYC, Intel Xeon)."]}